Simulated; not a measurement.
{"series": "Ge on Sb in InSb", "what_changes": "the dopant's concentration, and with it the shape of its ordered array", "about": "These values are gathered from the members' own records, and the series may have further members that aren't given here. A pair of members is compared in the methods that have both. The methods disagree on it if two put it in opposite orders, each by more than any stated margin, and it's otherwise too close to tell if one is within that margin. Signs are counted likewise. A percentage is null where the mean size is within the margin. Agreement between methods doesn't show that they're right.", "quantities": [{"quantity": "free electrons for each dopant, with holes negative", "methods_and_checks": ["Plane-wave PAW calculations in VASP 6.6.1 (our patched build) of ordered supercells with the undoped lattice, on r²SCAN's structures (with rVV10 in a layered host), with no spin–orbit coupling. Our own script unfolds their bands onto the host's."], "members": [{"member": "1.56% of the Sb sites (2.3×10²⁰ cm⁻³)", "r²SCAN": -1.0, "TASK": -1.0, "LAK": -1.0}, {"member": "3.12% of the Sb sites (4.5×10²⁰ cm⁻³)", "r²SCAN": -1.0, "TASK": -1.0, "LAK": -1.0}, {"member": "6.25% of the Sb sites (9.0×10²⁰ cm⁻³)", "HSE06": -1.0, "r²SCAN": -1.0, "TASK": -1.0, "LAK": -1.0}], "agreement": {"margin": 0.15, "all methods": {"on_each_member's_sign": {"agree": 3, "disagree": 0}, "on_each_pair's_order": {"agree": 0, "disagree": 0, "too_close_to_tell": 3}}, "TASK against r²SCAN": {"on_each_member's_sign": {"agree": 3, "disagree": 0}, "on_each_pair's_order": {"agree": 0, "disagree": 0, "too_close_to_tell": 3}, "mean_difference": 0.0, "mean_absolute_difference_as_percent_of_the_mean_size": 0.0, "mean_absolute_difference_in_changes_between_members_as_percent_of_their_mean_size": null}, "LAK against r²SCAN": {"on_each_member's_sign": {"agree": 3, "disagree": 0}, "on_each_pair's_order": {"agree": 0, "disagree": 0, "too_close_to_tell": 3}, "mean_difference": 0.0, "mean_absolute_difference_as_percent_of_the_mean_size": 0.0, "mean_absolute_difference_in_changes_between_members_as_percent_of_their_mean_size": null}}}, {"quantity": "the change in the gap between the host's band edges, at the undoped lattice, in eV", "methods_and_checks": ["Plane-wave PAW calculations in VASP 6.6.1 (our patched build) of ordered supercells with the undoped lattice, on r²SCAN's structures (with rVV10 in a layered host), with no spin–orbit coupling. Our own script unfolds their bands onto the host's. None of these functionals has the carriers' dynamical screening, which narrows a real doped crystal's gap, and only the hybrid has part of their exchange. The gap's narrowing by carriers missed our check: for Si in β-Ga₂O₃ and Zn in GaAs, HSE06 gave only about 12% of that inferred from measurements, and the meta-GGAs about 5%. For 11 isovalent dopants in tetrahedral hosts and In₂O₃, HSE06's change of gap, with the lattice free, always had the measured sign, and a median error of 0.02 eV, or 18% (15 to 34% in the meta-GGAs). It missed our check on the differences between one host's dopants. The array's shape matters. For 147 dopants in two shapes of cell, scaled to one concentration, r²SCAN's change of gap differed by a median of 0.012 eV (28% of it), and for one in ten by over 0.04 eV, or more than its own size. The edges are the host's own, at Γ and at Γ, and each is the mean of any states that the dopant splits, at one k-point of the cell. Its own states, a split-off one or another valley may lie further into the gap."], "members": [{"member": "1.56% of the Sb sites (2.3×10²⁰ cm⁻³)", "r²SCAN": -0.019, "TASK": -0.019, "LAK": -0.021}, {"member": "3.12% of the Sb sites (4.5×10²⁰ cm⁻³)", "r²SCAN": -0.032, "TASK": -0.032, "LAK": -0.035}, {"member": "6.25% of the Sb sites (9.0×10²⁰ cm⁻³)", "HSE06": -0.088, "r²SCAN": -0.06, "TASK": -0.06, "LAK": -0.067}], "agreement": {"margin": 0.01, "all methods": {"on_each_member's_sign": {"agree": 3, "disagree": 0}, "on_each_pair's_order": {"agree": 3, "disagree": 0}}, "TASK against r²SCAN": {"on_each_member's_sign": {"agree": 3, "disagree": 0}, "on_each_pair's_order": {"agree": 3, "disagree": 0}, "mean_difference": 0.0, "mean_absolute_difference_as_percent_of_the_mean_size": 0.0, "mean_absolute_difference_in_changes_between_members_as_percent_of_their_mean_size": 0.0}, "LAK against r²SCAN": {"on_each_member's_sign": {"agree": 3, "disagree": 0}, "on_each_pair's_order": {"agree": 3, "disagree": 0}, "mean_difference": -0.004, "mean_absolute_difference_as_percent_of_the_mean_size": 10.8, "mean_absolute_difference_in_changes_between_members_as_percent_of_their_mean_size": 12.2}}}, {"quantity": "the change in the gap once the lattice is free, in eV", "methods_and_checks": ["Plane-wave PAW calculations in VASP 6.6.1 (our patched build) of ordered supercells with the undoped lattice, on r²SCAN's structures (with rVV10 in a layered host), with no spin–orbit coupling. Our own script unfolds their bands onto the host's. None of these functionals has the carriers' dynamical screening, which narrows a real doped crystal's gap, and only the hybrid has part of their exchange. The gap's narrowing by carriers missed our check: for Si in β-Ga₂O₃ and Zn in GaAs, HSE06 gave only about 12% of that inferred from measurements, and the meta-GGAs about 5%. For 11 isovalent dopants in tetrahedral hosts and In₂O₃, HSE06's change of gap, with the lattice free, always had the measured sign, and a median error of 0.02 eV, or 18% (15 to 34% in the meta-GGAs). It missed our check on the differences between one host's dopants. The array's shape matters. For 147 dopants in two shapes of cell, scaled to one concentration, r²SCAN's change of gap differed by a median of 0.012 eV (28% of it), and for one in ten by over 0.04 eV, or more than its own size. The edges are the host's own, at Γ and at Γ, and each is the mean of any states that the dopant splits, at one k-point of the cell. Its own states, a split-off one or another valley may lie further into the gap. To that is added the undoped host's change of gap, in r²SCAN, under the strain that would free the doped cell."], "members": [{"member": "1.56% of the Sb sites (2.3×10²⁰ cm⁻³)", "r²SCAN": 0.002, "TASK": 0.001, "LAK": -0.001}, {"member": "3.12% of the Sb sites (4.5×10²⁰ cm⁻³)", "r²SCAN": 0.008, "TASK": 0.008, "LAK": 0.005}, {"member": "6.25% of the Sb sites (9.0×10²⁰ cm⁻³)", "HSE06": -0.01, "r²SCAN": 0.018, "TASK": 0.018, "LAK": 0.011}], "agreement": {"margin": 0.01, "all methods": {"on_each_member's_sign": {"agree": 0, "disagree": 0, "too_close_to_tell": 3}, "on_each_pair's_order": {"agree": 1, "disagree": 0, "too_close_to_tell": 2}}, "TASK against r²SCAN": {"on_each_member's_sign": {"agree": 1, "disagree": 0, "too_close_to_tell": 2}, "on_each_pair's_order": {"agree": 1, "disagree": 0, "too_close_to_tell": 2}, "mean_difference": -0.000333, "mean_absolute_difference_as_percent_of_the_mean_size": null, "mean_absolute_difference_in_changes_between_members_as_percent_of_their_mean_size": 6.2}, "LAK against r²SCAN": {"on_each_member's_sign": {"agree": 1, "disagree": 0, "too_close_to_tell": 2}, "on_each_pair's_order": {"agree": 1, "disagree": 0, "too_close_to_tell": 2}, "mean_difference": -0.00433, "mean_absolute_difference_as_percent_of_the_mean_size": null, "mean_absolute_difference_in_changes_between_members_as_percent_of_their_mean_size": 25.0}}}, {"quantity": "the Fermi level's depth into the valence band, in eV", "methods_and_checks": ["Plane-wave PAW calculations in VASP 6.6.1 (our patched build) of ordered supercells with the undoped lattice, on r²SCAN's structures (with rVV10 in a layered host), with no spin–orbit coupling. Our own script unfolds their bands onto the host's. The rise of the absorption edge, or of the Fermi level over the valence edge, missed our check: for 10 donors in oxides and GaN, HSE06's was always above the measured one, by a median of 0.24 eV, or 82%, and the meta-GGAs' by 0.23 to 0.29 eV. It had the right order in 39 of the 41 pairs of one lab's samples that differ by over 0.05 eV. Between two shapes of cell, for 120 donors and acceptors in r²SCAN, the dopant's effect on the Fermi level differed by a median of 0.006 eV (2% of its depth), and for one in ten by over 0.04 eV (9%). Its effect on the mass differed by under 4% of the mass for nine in ten."], "members": [{"member": "1.56% of the Sb sites (2.3×10²⁰ cm⁻³)", "r²SCAN": 0.126, "TASK": 0.133, "LAK": 0.125}, {"member": "3.12% of the Sb sites (4.5×10²⁰ cm⁻³)", "r²SCAN": 0.197, "TASK": 0.207, "LAK": 0.195}, {"member": "6.25% of the Sb sites (9.0×10²⁰ cm⁻³)", "HSE06": 0.309, "r²SCAN": 0.298, "TASK": 0.314, "LAK": 0.296}], "agreement": {"margin": 0.03, "all methods": {"on_each_member's_sign": {"agree": 3, "disagree": 0}, "on_each_pair's_order": {"agree": 3, "disagree": 0}}, "TASK against r²SCAN": {"on_each_member's_sign": {"agree": 3, "disagree": 0}, "on_each_pair's_order": {"agree": 3, "disagree": 0}, "mean_difference": 0.011, "mean_absolute_difference_as_percent_of_the_mean_size": 5.3, "mean_absolute_difference_in_changes_between_members_as_percent_of_their_mean_size": 5.2}, "LAK against r²SCAN": {"on_each_member's_sign": {"agree": 3, "disagree": 0}, "on_each_pair's_order": {"agree": 3, "disagree": 0}, "mean_difference": -0.00167, "mean_absolute_difference_as_percent_of_the_mean_size": 0.8, "mean_absolute_difference_in_changes_between_members_as_percent_of_their_mean_size": 0.6}}}, {"quantity": "the holes' optical mass, in free electron masses", "methods_and_checks": ["Plane-wave PAW calculations in VASP 6.6.1 (our patched build) of ordered supercells with the undoped lattice, on r²SCAN's structures (with rVV10 in a layered host), with no spin–orbit coupling. Our own script unfolds their bands onto the host's. The masses missed our check against measured plasma energies: for 10 pairs of host and dopant, HSE06's median error was 32%, and the meta-GGAs' 19 to 34%. In HSE06, Mo in In₂O₃ got no mass, and counts as a miss. P in Ge was within 1%, Sn in In₂O₃ about 10% too light, C in GaAs 45% too heavy, and Nb in SrTiO₃ 65% too light. Two labs' masses for Al in ZnO themselves differ by a factor of 1.8. Between two shapes of cell, for 120 donors and acceptors in r²SCAN, the dopant's effect on the Fermi level differed by a median of 0.006 eV (2% of its depth), and for one in ten by over 0.04 eV (9%). Its effect on the mass differed by under 4% of the mass for nine in ten."], "members": [{"member": "1.56% of the Sb sites (2.3×10²⁰ cm⁻³)", "r²SCAN": 0.357, "TASK": 0.346, "LAK": 0.364}, {"member": "3.12% of the Sb sites (4.5×10²⁰ cm⁻³)", "r²SCAN": 0.368, "TASK": 0.356, "LAK": 0.373}, {"member": "6.25% of the Sb sites (9.0×10²⁰ cm⁻³)", "HSE06": 0.382, "r²SCAN": 0.391, "TASK": 0.379, "LAK": 0.397}], "agreement": {"margin": 0.03, "all methods": {"on_each_member's_sign": {"agree": 3, "disagree": 0}, "on_each_pair's_order": {"agree": 1, "disagree": 0, "too_close_to_tell": 2}}, "TASK against r²SCAN": {"on_each_member's_sign": {"agree": 3, "disagree": 0}, "on_each_pair's_order": {"agree": 1, "disagree": 0, "too_close_to_tell": 2}, "mean_difference": -0.0117, "mean_absolute_difference_as_percent_of_the_mean_size": 3.1, "mean_absolute_difference_in_changes_between_members_as_percent_of_their_mean_size": null}, "LAK against r²SCAN": {"on_each_member's_sign": {"agree": 3, "disagree": 0}, "on_each_pair's_order": {"agree": 1, "disagree": 0, "too_close_to_tell": 2}, "mean_difference": 0.006, "mean_absolute_difference_as_percent_of_the_mean_size": 1.6, "mean_absolute_difference_in_changes_between_members_as_percent_of_their_mean_size": null}}}, {"quantity": "the holes' optical mass over that of the undoped host's rigid bands with as many, less one, in %", "methods_and_checks": ["Plane-wave PAW calculations in VASP 6.6.1 (our patched build) of ordered supercells with the undoped lattice, on r²SCAN's structures (with rVV10 in a layered host), with no spin–orbit coupling. Our own script unfolds their bands onto the host's. Between two shapes of cell, for 120 donors and acceptors in r²SCAN, the dopant's effect on the Fermi level differed by a median of 0.006 eV (2% of its depth), and for one in ten by over 0.04 eV (9%). Its effect on the mass differed by under 4% of the mass for nine in ten."], "members": [{"member": "1.56% of the Sb sites (2.3×10²⁰ cm⁻³)", "r²SCAN": 1.0, "TASK": 1.0, "LAK": 1.0}, {"member": "3.12% of the Sb sites (4.5×10²⁰ cm⁻³)", "r²SCAN": 0.0, "TASK": 0.0, "LAK": 0.0}, {"member": "6.25% of the Sb sites (9.0×10²⁰ cm⁻³)", "HSE06": -2.0, "r²SCAN": -1.0, "TASK": -1.0, "LAK": -1.0}], "agreement": {"margin": 8.0, "all methods": {"on_each_member's_sign": {"agree": 0, "disagree": 0, "too_close_to_tell": 3}, "on_each_pair's_order": {"agree": 0, "disagree": 0, "too_close_to_tell": 3}}, "TASK against r²SCAN": {"on_each_member's_sign": {"agree": 0, "disagree": 0, "too_close_to_tell": 3}, "on_each_pair's_order": {"agree": 0, "disagree": 0, "too_close_to_tell": 3}, "mean_difference": 0.0, "mean_absolute_difference_as_percent_of_the_mean_size": null, "mean_absolute_difference_in_changes_between_members_as_percent_of_their_mean_size": null}, "LAK against r²SCAN": {"on_each_member's_sign": {"agree": 0, "disagree": 0, "too_close_to_tell": 3}, "on_each_pair's_order": {"agree": 0, "disagree": 0, "too_close_to_tell": 3}, "mean_difference": 0.0, "mean_absolute_difference_as_percent_of_the_mean_size": null, "mean_absolute_difference_in_changes_between_members_as_percent_of_their_mean_size": null}}}, {"quantity": "the rise of the vertical absorption edge with holes, at the undoped lattice, in eV", "methods_and_checks": ["Plane-wave PAW calculations in VASP 6.6.1 (our patched build) of ordered supercells with the undoped lattice, on r²SCAN's structures (with rVV10 in a layered host), with no spin–orbit coupling. Our own script unfolds their bands onto the host's. None of these functionals has the carriers' dynamical screening, which narrows a real doped crystal's gap, and only the hybrid has part of their exchange. The rise of the absorption edge, or of the Fermi level over the valence edge, missed our check: for 10 donors in oxides and GaN, HSE06's was always above the measured one, by a median of 0.24 eV, or 82%, and the meta-GGAs' by 0.23 to 0.29 eV. It had the right order in 39 of the 41 pairs of one lab's samples that differ by over 0.05 eV."], "members": [{"member": "1.56% of the Sb sites (2.3×10²⁰ cm⁻³)", "r²SCAN": 0.227, "TASK": 0.232, "LAK": 0.217}, {"member": "3.12% of the Sb sites (4.5×10²⁰ cm⁻³)", "r²SCAN": 0.35, "TASK": 0.358, "LAK": 0.335}, {"member": "6.25% of the Sb sites (9.0×10²⁰ cm⁻³)", "HSE06": 0.495, "r²SCAN": 0.515, "TASK": 0.529, "LAK": 0.492}], "agreement": {"margin": 0.03, "all methods": {"on_each_member's_sign": {"agree": 3, "disagree": 0}, "on_each_pair's_order": {"agree": 3, "disagree": 0}}, "TASK against r²SCAN": {"on_each_member's_sign": {"agree": 3, "disagree": 0}, "on_each_pair's_order": {"agree": 3, "disagree": 0}, "mean_difference": 0.009, "mean_absolute_difference_as_percent_of_the_mean_size": 2.5, "mean_absolute_difference_in_changes_between_members_as_percent_of_their_mean_size": 3.1}, "LAK against r²SCAN": {"on_each_member's_sign": {"agree": 3, "disagree": 0}, "on_each_pair's_order": {"agree": 3, "disagree": 0}, "mean_difference": -0.016, "mean_absolute_difference_as_percent_of_the_mean_size": 4.4, "mean_absolute_difference_in_changes_between_members_as_percent_of_their_mean_size": 4.5}}}, {"quantity": "the lattice's mean linear strain over the dopants' density, in Å³", "methods_and_checks": ["r²SCAN in VASP 6.6.1 (our patched build): the stress of an ordered supercell, relaxed at the undoped lattice, over the host's stiffness. Against measured lattices, for 17 dopants in Si, Ge, diamond, GaAs, GaSb and two oxides, the median error in the strain over the dopants' density was 0.25 Å³, or 9%, with every sign right, which passed our check. In those oxides, Nb's in SrTiO₃ was 1% too large, and Sn's in In₂O₃ 37% too small. It has no layered host."], "members": [{"member": "1.56% of the Sb sites (2.3×10²⁰ cm⁻³)", "r²SCAN": -4.97}, {"member": "3.12% of the Sb sites (4.5×10²⁰ cm⁻³)", "r²SCAN": -4.86}, {"member": "6.25% of the Sb sites (9.0×10²⁰ cm⁻³)", "r²SCAN": -4.75}]}]}